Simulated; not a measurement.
{"formula": "RbAuNpTe3", "space_group": "Cmcm", "property": "electric field gradients and quadrupole couplings", "method": {"name": "r²SCAN+rVV10", "program": "dft", "known_error": "These runs use the DFT code's usual PAW data, as the ground state did."}, "notes": ["The gradients are for atoms at rest. Vzz is the tensor's principal value of largest size. A coupling is the size of eQVzz/h, for the isotope's tabulated quadrupole moment Q (Stone, IAEA, INDC(NDS)-0833, 2021). A site's number counts its element's sites in the structure's order.", "Spin–orbit coupling is left out, which can move the gradients at and beside Au, Np and Te. In our tests it moved some heavy elements' by next to nothing, and Bi's in Bi₂Se₃ by over half.", "The gradients are those of the magnetic state, whose order, uneven filling of the orbitals or slight distortion can give a site a gradient or an asymmetry that the structure's symmetry forbids. Where it makes a site's atoms differ, the largest is given. An NQR line leaves out the hyperfine field of that order, which would split it.", "The remaining notes are on the crystal's structure and ground state.", "A partly filled 5f shell has several states in r²SCAN, and a calculation can end in one that is up to 0.1 eV per atom above the lowest, with another gap and another ranking of the magnetic orders.", "The ground state's moments on neptunium are the spins alone, without the orbital moments that spin–orbit coupling brings. The real moments on neptunium, and their order, may be quite different, or they may vanish.", "With moments on an open 5f shell, the gap in r²SCAN+rVV10 was typically one to two thirds of HSE06's in our tests, both without spin–orbit coupling, which may narrow them.", "r²SCAN+rVV10 can choose the wrong magnetic order, or give one to a crystal that really has none."], "caution": "The crystal's structure or ground state is in some doubt; see the notes after the results.", "structure": {"cell": {"a": 4.402, "b": 15.901, "c": 11.378}, "sites": [["Rb", "4c", 0, 0.2467, 0.25], ["Au", "4c", 0, 0.5382, 0.25], ["Np", "4a", 0, 0, 0], ["Te", "4c", 0, 0.9305, 0.25], ["Te", "8f", 0, 0.3686, 0.5478]], "relaxed_in": "r²SCAN+rVV10", "starting_structure": "a calculated one from the Open Quantum Materials Database"}, "values": {"sites": {"Rb": {"Vzz_1e21_V_per_m2": 0.64, "asymmetry": 0.55, "isotope": "87Rb", "quadrupole_coupling_size_MHz": 2.06, "highest_NQR_line_MHz": 1.08}, "Au": {"Vzz_1e21_V_per_m2": -5.67, "asymmetry": 0.1, "Vzz_axis": "along c", "isotope": "197Au", "quadrupole_coupling_size_MHz": 75.0, "highest_NQR_line_MHz": 37.6}, "Np": {"Vzz_1e21_V_per_m2": null}, "Te1": {"Vzz_1e21_V_per_m2": 20.5, "asymmetry": 0.65}, "Te2": {"Vzz_1e21_V_per_m2": 26.1, "asymmetry": 0.15}}}, "ground_state": {"method": "r²SCAN+rVV10", "program": "dft", "energy_above_hull_meV_per_atom": 0, "magnetic_order": "antiferromagnetic", "kind_of_order_is_decided_in_this_method": false}, "notes_on_the_results": {"notes": ["In 10²¹ V/m², Vzz comes out as +8.16 (asymmetry 0.70) at Np. That isn't given as a value, since the f shell may be partly filled, and this calculation can't be relied on for which of its orbitals are filled.", "By Löwdin's projections in the DFT code, Au's d orbitals hold 9.72 electrons, and dxy + dx²−y² − (dxz + dyz)/2 − dz² is +0.05, with z along the axis of Vzz. These counts move charge from anions to cations, so they compare only between sites with like neighbours, and to about 0.03 electron. A positive imbalance makes Vzz more positive, but uneven p orbitals, which aren't counted, often outweigh it.", "The gradient at Au is less sure than the known error says. Those of linear gold(I) were 11 to 38% too small, and those of square-planar gold(III) up to 1.9 mm/s off, most of all where the measured one is near zero.", "The remaining notes are on the crystal's structure and ground state.", "The magnetic order is undecided, since the states that were compared may fill their orbitals differently.", "The ground state's band edges weren't searched for again with spin–orbit coupling, so its gap with that may be too wide."]}, "run_times": {"this_property": ["r²SCAN+rVV10 single point with electric field gradients (24 atoms, 60 k-points, spin-polarised): 2.1 min on 16 vCPUs (Intel Xeon).", "r²SCAN+rVV10 single point (24 atoms, 60 k-points, spin-polarised): 23 min on 16 vCPUs (Intel Xeon).", "Together these used 6.8 vCPU-hours."]}}